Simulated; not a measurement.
{"formula": "Cs3La3CeS8", "space_group": "R-3m", "property": "Bader charges", "method": {"name": "r²SCAN+rVV10, with Bader's analysis of the density", "program": "our DFT code", "known_error": "In our tests on over 100 crystals, our DFT code's and VASP's mean charges of an element differed by 0.01 e in the median, and by about 0.3 e at most, in perchlorates, where our DFT code's match a calculation with all the electrons."}, "notes": ["Sites are numbered by element in the order of the structure's list, and are given only where an element's atoms differ by 0.05 e or more.", "A Bader charge is not an oxidation state: in a salt it's usually smaller, and in an alloy it also counts how the atoms share the space.", "Our own script averages the atoms' charges, and gives any maximum of the density on a bond between two like atoms of a non-metal or metalloid to those atoms.", "The remaining notes are on the crystal's structure and ground state.", "r²SCAN leaves the 4f electron of trivalent Ce at the Fermi level, which can make an insulator a metal. A partly filled 4f shell has several states in r²SCAN, and a calculation can end in one that is up to 0.1 eV per atom above the lowest.", "The gap in r²SCAN+rVV10 is typically 20 to 30% too narrow, by our tests."], "caution": "The crystal's structure or ground state is in some doubt; see the notes after the results.", "structure": {"cell": {"a": 8.499, "c": 24.327}, "sites": [["Cs", "9d", 0.5, 0, 0.5], ["La", "9e", 0.5, 0, 0], ["Ce", "3a", 0, 0, 0], ["S", "6c", 0, 0, 0.2708], ["S", "18h", 0.1584, 0.8416, 0.0599]], "relaxed_in": "r²SCAN+rVV10", "starting_structure": "a calculated one from the Alexandria database"}, "values": {"mean_charges_e": {"Cs": 0.81, "La": 1.93, "Ce": 1.97, "S": -1.27}, "charges_of_unlike_sites_e": {"S1": -1.34, "S2": -1.25}, "mean_basin_volumes_Å3": {"Cs": 38.2, "La": 21.7, "Ce": 18.7, "S": 35.3}}, "ground_state": {"method": "r²SCAN+rVV10", "program": "our DFT code", "energy_above_hull_meV_per_atom": 29, "magnetic_order": "none"}, "notes_on_the_results": {"notes": ["The basins leave out 5% of the cell, where the density is under 0.001 electrons per bohr³.", "The remaining notes are on the crystal's structure and ground state.", "Its Ce comes out tetravalent, with no moment, which is doubtful in a compound without N, O, F or Cl: in our tests Ce was trivalent in all 30 such compounds that had a gap and a measured structure, though most of their formulas ask for that. So the real crystal, if it exists, may have moments on Ce, and then a narrower gap or none, whatever the method's usual error."]}, "run_times": {"this_property": ["Our DFT code, r²SCAN+rVV10 single point with Bader charges (15 atoms, 108 k-points): 10 s on 16 vCPUs (AMD EPYC)."]}}